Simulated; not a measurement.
{"material": "amorphous Si₅₄Mg₄₆ oxide", "family": "silicate glasses and oxynitrides", "design": {"base": "Si", "second": "Mg", "second_percent": 46, "third": null, "third_percent": 0, "fourth": null, "fourth_percent": 0, "nitrogen": 0}, "nominal_atomic_percent": {"Mg": 18.11, "O": 60.63, "Si": 21.26}, "method": "One cell of this glass, which learned potentials quenched from the melt and DFT then relaxed. One cell's values scatter about the glass's. Springs kept the hot anions from pairing. So fast a quench leaves more disorder than a real glass has, and the composition may really crystallise or unmix. VASP then calculated the cells in r²SCAN+rVV10 at one k-point, without spin. A cell counts as relaxed if no force is over 0.15 eV/Å. A learned potential proposes how the ions follow a strain or a field, and directions in which it slides are pinned. That can leave one cell's modulus a fifth too high. The moduli are Voigt's averages, an upper bound. Neighbours are counted within 1.32 times the cation's usual distance to its three nearest anions, and their means are over the cations. The mean bond length averages each kind of bond's median. The formation energy is from the elements' crystals and molecules, whose runs had their own cutoff and k-meshes, with no correction. The electrons' responses are plain r²SCAN's. The spectrum is of independent electrons on a finer mesh, with the empty bands raised by HSE06's shift. Tauc's line is fitted where α is 30,000 to 200,000 per cm, and no gap is given where it ends well below the cells' lowest transitions. The index is at 633 nm, from ε∞ in a finite field, with that spectrum's dispersion.", "check_against_measurements": {"summary": "Against measurements on dense films and bulk glasses of oxides and oxynitrides, this method's mean error, and its root-mean-square error in a change, were: density 1% low and 5% (45 cases); Young's modulus 18% low and 21% (29 cases); index 1% high and 3% (34 cases); dielectric constant κ 3% low and 37% (76 cases); Tauc gap 13% low and 23% (31 cases, and 1 with no value). Over amorphous materials of all sorts, they were 1% high and 2% for 50 bond lengths, and 1% high and 13% for 53 coordination numbers. No formation energy or thermal conductivity was compared.", "properties": {"density": {"bar": "met", "least_change_taken_as_resolved": "12%"}, "Young's modulus": {"bar": "missed, with an error in a change of 21% (23% among films), against a bar of 11% and 64% for predicting no change", "least_change_taken_as_resolved": "26%"}, "refractive index": {"bar": "missed, with an error in a change of 4.1% among films, against a bar of 3.5% and 19% for predicting no change", "least_change_taken_as_resolved": "7%"}, "dielectric constant κ": {"bar": "missed, with an error in a change of 37% (45% among films), against a bar of 15% and 90% for predicting no change", "least_change_taken_as_resolved": "45%"}, "Tauc gap": {"bar": "missed, with an error in a change of 23%, against a bar of 9% and 39% for predicting no change", "least_change_taken_as_resolved": "26%"}, "mean bond length": {"bar": "missed, with an error in a change of 2.7% among films, against a bar of 2% and 22% for predicting no change", "least_change_taken_as_resolved": "4%"}, "mean coordination number": {"bar": "missed, with an error in a change of 13% (15% among films), against a bar of 10% and 69% for predicting no change", "least_change_taken_as_resolved": "17%"}}}, "atoms_in_the_cell": {"Mg": 18, "O": 60, "Si": 21}, "density_g_per_cm3": 2.784, "youngs_modulus_gpa": 92.654, "mean_coordination": 4.41, "mean_bond_length_angstrom": 1.835, "formation_energy_ev_per_atom": -2.988, "static_dielectric_constant": 6.656, "refractive_index": 1.59, "tauc_gap_ev": 5.791, "bulk_modulus_gpa": 68.956, "shear_modulus_gpa": 36.305, "electronic_dielectric_constant": 2.495, "hse06_gap_between_levels_at_gamma_ev": 5.558, "failures": [], "structure_from_the_learned_potential": {"cubic_cell_side_angstrom": 10.625, "positions_angstrom": {"Mg": [[2.03, 8.807, 3.492], [9.443, 5.335, 9.346], [2.13, 7.584, 5.907], [2.465, 3.507, 4.35], [3.221, 0.401, 5.258], [10.547, 7.883, 1.719], [7.198, 8.452, 0.98], [4.887, 9.313, 3.345], [7.445, 10.411, 8.781], [7.335, 4.336, 7.633], [5.692, 4.301, 5.185], [6.329, 7.048, 7.97], [9.939, 4.399, 2.031], [4.449, 4.186, 1.922], [5.767, 2.578, 10.018], [1.217, 6.903, 8.525], [1.741, 9.599, 0.102], [5.219, 9.559, 6.623]], "O": [[3.124, 5.471, 1.46], [6.148, 0.611, 9.971], [3.818, 9.904, 10.332], [6.482, 7.68, 3.89], [10.539, 5.361, 5.225], [7.972, 2.138, 0.791], [1.247, 2.992, 7.572], [6.575, 1.644, 3.001], [1.866, 1.129, 1.268], [5.76, 9.673, 1.514], [3.456, 4.283, 8.26], [1.036, 0.663, 9.532], [0.178, 9.301, 3.288], [10.457, 9.329, 0.309], [6.604, 6.559, 1.423], [4.456, 1.398, 0.982], [1.776, 6.882, 4.12], [8.012, 1.44, 5.053], [8.668, 8.546, 2.127], [6.742, 8.271, 6.439], [10.095, 2.823, 5.615], [0.355, 7.317, 6.814], [8.726, 7.055, 5.237], [0.925, 5.053, 9.1], [8.792, 3.091, 3.222], [1.879, 1.838, 5.248], [9.111, 1.01, 9.233], [9.003, 0.52, 2.58], [4.104, 0.732, 7.006], [10.117, 7.113, 9.764], [4.977, 8.5, 8.346], [7.646, 3.992, 5.584], [3.683, 4.449, 5.576], [8.911, 5.679, 7.45], [2.115, 8.116, 1.515], [10.304, 6.213, 2.615], [2.234, 8.468, 9.114], [7.957, 8.813, 9.846], [3.334, 0.024, 3.067], [8.521, 3.482, 9.086], [0.164, 0.747, 7.007], [8.311, 9.489, 4.522], [1.058, 4.259, 3.271], [5.851, 2.805, 8.076], [5.913, 4.132, 0.563], [5.574, 2.231, 5.484], [5.552, 5.114, 3.379], [2.273, 2.951, 10.024], [5.566, 5.441, 6.977], [4.142, 7.338, 10.555], [10.433, 2.626, 0.28], [7.007, 5.867, 9.441], [5.665, 10.414, 4.708], [3.041, 6.55, 7.224], [3.494, 2.738, 2.877], [6.589, 0.397, 7.202], [3.201, 9.073, 5.152], [8.582, 4.914, 0.673], [9.945, 9.42, 8.384], [4.416, 7.468, 2.567]], "Si": [[9.786, 6.363, 6.27], [9.235, 9.625, 3.174], [3.809, 8.47, 9.43], [0.666, 5.746, 3.814], [8.968, 2.401, 10.142], [3.913, 5.225, 6.992], [5.119, 0.004, 0.399], [8.659, 2.94, 4.944], [1.246, 1.891, 10.609], [8.087, 1.806, 2.394], [0.727, 2.118, 6.325], [7.039, 5.303, 0.332], [1.956, 3.907, 8.708], [10.434, 0.31, 8.489], [3.274, 1.341, 2.145], [6.478, 1.157, 4.593], [7.586, 8.148, 5.084], [5.806, 6.602, 2.882], [5.481, 1.579, 7.094], [9.584, 8.61, 9.784], [3.33, 7.015, 1.33]]}}, "structure_relaxed_by_dft": {"cubic_cell_side_angstrom": 10.584, "positions_angstrom": {"Mg": [[2.031, 8.778, 3.473], [9.413, 5.31, 9.316], [2.138, 7.559, 5.893], [2.46, 3.51, 4.349], [3.22, 0.405, 5.227], [10.509, 7.845, 1.693], [7.16, 8.408, 0.966], [4.869, 9.261, 3.338], [7.387, 10.346, 8.721], [7.306, 4.33, 7.611], [5.67, 4.295, 5.177], [6.338, 7.043, 7.959], [9.916, 4.372, 2.021], [4.433, 4.144, 1.925], [5.666, 2.57, 9.968], [1.215, 6.88, 8.507], [1.733, 9.575, 0.111], [5.169, 9.512, 6.584]], "O": [[3.103, 5.422, 1.453], [6.114, 0.613, 9.913], [3.794, 9.865, 10.313], [6.442, 7.656, 3.886], [10.511, 5.334, 5.211], [7.925, 2.119, 0.766], [1.251, 2.971, 7.553], [6.537, 1.646, 2.982], [1.839, 1.117, 1.278], [5.748, 9.636, 1.518], [3.466, 4.27, 8.252], [1.035, 0.659, 9.481], [0.187, 9.272, 3.278], [10.407, 9.324, 0.308], [6.584, 6.522, 1.422], [4.429, 1.4, 0.983], [1.782, 6.86, 4.104], [7.979, 1.446, 5.033], [8.631, 8.506, 2.111], [6.734, 8.256, 6.426], [10.062, 2.816, 5.598], [0.364, 7.296, 6.793], [8.707, 7.035, 5.193], [0.924, 5.029, 9.074], [8.758, 3.089, 3.197], [1.886, 1.834, 5.219], [9.065, 0.993, 9.168], [8.978, 0.529, 2.553], [4.064, 0.732, 6.989], [10.091, 7.077, 9.779], [4.981, 8.491, 8.33], [7.618, 3.998, 5.558], [3.666, 4.453, 5.569], [8.873, 5.686, 7.43], [2.092, 8.07, 1.498], [10.257, 6.192, 2.603], [2.213, 8.455, 9.075], [7.912, 8.756, 9.788], [3.31, 10.58, 3.051], [8.504, 3.473, 9.019], [0.18, 0.721, 6.957], [8.277, 9.474, 4.498], [1.054, 4.234, 3.249], [5.822, 2.809, 8.041], [5.885, 4.1, 0.565], [5.532, 2.232, 5.456], [5.529, 5.078, 3.371], [2.288, 2.93, 10.003], [5.557, 5.448, 6.957], [4.116, 7.291, 10.501], [10.384, 2.612, 0.263], [6.985, 5.838, 9.406], [5.63, 10.376, 4.687], [3.033, 6.544, 7.235], [3.48, 2.714, 2.898], [6.556, 0.403, 7.146], [3.231, 9.027, 5.142], [8.557, 4.872, 0.669], [9.917, 9.354, 8.339], [4.392, 7.429, 2.551]], "Si": [[9.753, 6.346, 6.244], [9.205, 9.596, 3.149], [3.79, 8.442, 9.392], [0.67, 5.726, 3.794], [8.92, 2.384, 10.08], [3.91, 5.223, 6.986], [5.105, 0.009, 0.403], [8.629, 2.943, 4.917], [1.238, 1.878, 10.567], [8.046, 1.807, 2.369], [0.733, 2.103, 6.297], [7.014, 5.265, 0.334], [1.965, 3.886, 8.688], [10.392, 0.29, 8.44], [3.249, 1.329, 2.148], [6.448, 1.159, 4.573], [7.563, 8.128, 5.062], [5.782, 6.567, 2.876], [5.442, 1.581, 7.064], [9.544, 8.574, 9.752], [3.307, 6.969, 1.318]]}}, "run_times": ["melt and quench on the learned potential PET-MAD-S 1.6 (with VASP's single points, to correct its pressure), 6 runs (99 atoms): 6,031 to 7,534 s each on 4 vCPUs (AMD EPYC).", "r²SCAN+rVV10 relaxation in VASP, 6 runs (99 atoms): 182 to 453 s each on 16 vCPUs (AMD EPYC, Intel Xeon).", "r²SCAN response to a field in VASP, 4 runs (99 atoms): 802 to 1,034 s each on 16 vCPUs (AMD EPYC, Intel Xeon).", "r²SCAN+rVV10 force constants in VASP, 4 runs (99 atoms): 371 to 668 s each on 16 vCPUs (AMD EPYC, Intel Xeon).", "r²SCAN+rVV10 elastic constants in VASP, 6 runs (99 atoms): 610 to 1,196 s each on 16 vCPUs (AMD EPYC, Intel Xeon).", "HSE06 levels in VASP, 4 runs (99 atoms): 79 to 137 s each on 16 vCPUs (AMD EPYC, Intel Xeon).", "r²SCAN optical spectrum in VASP, 4 runs (99 atoms): 330 to 499 s each on 16 vCPUs (AMD EPYC)."]}